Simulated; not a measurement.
{"formula": "SrFe(AsO4)2", "space_group": "C2/m", "property": "magnetic ordering temperature, exchange couplings and magnons", "method": {"name": "r²SCAN+U (U = 2.5 eV on Fe) fit to collinear orders' energies, with a classical Monte Carlo", "program": "The DFT code and UppASD 6.0.2", "known_error": "On oxides and fluorides with a U it was mostly too low, and came within a quarter of the measured ordering temperature for 7 of 9 in our first test but only 1 of 11 in a second, where it gave 0.1 to 2 times the measured one, and it was far too high for a ferromagnetic iodide."}, "notes": ["These values belong to the calculated collinear order, which may well not be the real one, and another order would have others.", "The couplings are from the energies of collinear orders, with the relaxed crystal held. 10 runs were made, in cells of up to 24 atoms. The k-meshes have 64 to 72 points.", "They are fitted to E = −Σ J e·e over pairs of unit vectors, so a positive J favours parallel spins. There are 5 couplings, out to 9.3 Å, which take in those of longer bonds. The fit has no separate term for 3 bonds within that reach, the shortest at 7.86 Å, so their couplings are either missing or taken in by others. They have as many terms as there are energies, so nothing tests the fit.", "The model leaves out anisotropy, which can hold a collinear order against a small gain.", "The Curie–Weiss temperature is much rougher than an ordering temperature, and can have the wrong sign where couplings compete.", "A coupling's neighbours are the number of such pairs that an atom of its first site has, on average.", "With the same couplings, quantum spins S would have mean-field and Curie–Weiss temperatures (S + 1)/S times as large as these classical ones.", "With a U the couplings and magnons may still be too strong. Classical spins order too low, which can hide that in the temperature.", "The remaining notes are on the crystal's structure and ground state.", "In our tests on oxides, the gap in r²SCAN with a U missed measured ones by 0.5 eV on average, and was about as often too wide as too narrow.", "r²SCAN+U can choose the wrong magnetic order, or give one to a crystal that really has none."], "caution": "Some of these results are doubtful; see the notes after them.", "values": {"neel_temperature_K": null, "mean_field_temperature_K": null, "curie_weiss_temperature_K": -44, "model_keeps_the_order": false, "magnon_bandwidth_meV": null, "mean_spins_with_what_they_induce_μB": {"Fe": 4.0}, "chief_couplings": [{"pair": "Fe–Fe", "distance_Å": 4.79, "neighbours": 4, "spins": "half opposed", "J_meV": -0.76}, {"pair": "Fe–Fe", "distance_Å": 5.46, "neighbours": 2, "spins": "opposed", "J_meV": -4.28}, {"pair": "Fe–Fe", "distance_Å": 7.48, "neighbours": 2, "spins": "opposed", "J_meV": -0.01}, {"pair": "Fe–Fe", "distance_Å": 8.57, "neighbours": 4, "spins": "half opposed", "J_meV": 0.05}, {"pair": "Fe–Fe", "distance_Å": 9.26, "neighbours": 4, "spins": "parallel", "J_meV": 0.0}]}, "structure": {"cell": {"a": 7.859, "b": 5.463, "c": 7.475, "beta": 95.24}, "sites": [["Sr", "2a", 0, 0, 0], ["Fe", "2c", 0, 0, 0.5], ["As", "4i", 0.3756, 0, 0.7147], ["O", "4i", 0.2323, 0, 0.5273], ["O", "4i", 0.3059, 0, 0.917], ["O", "8j", 0.0031, 0.2452, 0.3021]], "relaxed_in": "r²SCAN+U (U = 2.5 eV on Fe)", "starting_structure": "a guess, made by putting other elements into a structure that a learned potential had relaxed, and scaling its cell"}, "ground_state": {"method": "r²SCAN+U", "program": "dft", "energy_above_hull_meV_per_atom": 92, "magnetic_order": "antiferromagnetic"}, "notes_on_the_results": {"notes": ["All of one atom's couplings add up to: Fe +8.58 meV. In such a sum each counts as positive where it favours this order. In the model, parallel spins lie 10 meV per spin above this order, with the structure held.", "Cooled in UppASD, the model ends in a spiral or canted state, 0.08 meV per spin below this order. That gain is 1.7% of the cooled state's energy. In that state the Fe–Fe pairs at 4.79 Å that are parallel in this order have a mean cosine of −0.10, and the Fe–Fe pairs at 4.79 Å that are opposed in this order have a mean cosine of −0.10.", "In a classical Monte Carlo (UppASD) the cooled state orders at 4.5 K, against 34 K in mean field. Since that state isn't the collinear order that was calculated, neither of its temperatures is given as a value. In one direction its order has next to no stiffness, since its layers or chains are hardly coupled or since couplings cancel, and a lone layer or chain of such spins never quite orders. So the Monte Carlo's figure is only an estimate: the temperature at which the order spreads across the finite sample that was simulated, or across one of its layers. Whether and where the real crystal orders would depend on its anisotropy and on quantum fluctuations, which are left out."]}, "run_times": {"this_property": ["r²SCAN+U single point, 10 runs (24 atoms, spin-polarised): from 13 s to 19 s (both of those: 72 k-points) on 16 vCPUs (AMD EPYC), summing to 2.5 min.", "UppASD, classical Heisenberg Monte Carlo temperature scan with the model's ground state (2 spins and 16 couplings per cell, supercells of some thousands of spins): 23 s on 16 vCPUs (AMD EPYC).", "Together these used 47 vCPU-minutes."]}}